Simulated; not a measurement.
{"formula": "Al5C3N", "space_group": "P6_3mc", "property": "point defect", "of": {"defect": "interstitial H"}, "method": {"name": "DD-RSH-CAM supercell at one k-point, with the atoms held where r²SCAN left them after a search in PBEsol, and corrected for its size", "program": "VASP 6.6.1, with our DFT code for the band gap and the permittivities, and pydefect 0.10.1 for the correction", "known_error": "Hydrogen's levels were 0.13 eV from measured ones on average in eight semiconductors."}, "notes": ["Charges from +1 to −1 were calculated, in a supercell of 126 atoms whose images lie 8.7 Å apart. There, at one mean-value k-point, away from Γ, VASP relaxed eleven defect structures with PBEsol, and then, with r²SCAN, the best at each charge that the defect held. A relaxation stops, often at its first step in the second functional, once it is predicted to gain under 4 meV more in the first or 8 meV in the second, and that gain is counted. One that runs out of steps may have up to 50 meV left. The size correction (after Kumagai and Oba) uses a static permittivity of 13.8 to 14.4 by axis.", "Only its likeliest places were calculated, so a lower one may have been missed. Only the nearest neighbours are listed, so longer bonds may be left out.", "The exact exchange is cut off at 7.0 Å, the radius of a sphere of the supercell's volume, but the nearest images lie only 8.7 Å apart. So electrons partly exchange with their own copies, which lowers the valence band, and can put a level in DD-RSH-CAM too high in the gap by some tenths of an eV.", "The remaining notes are on the crystal's structure and ground state.", "A real form can lie above another if it is made at high pressure or temperature. DFT can also misrank two forms, as r²SCAN puts rutile above anatase, and hcp Co above bcc.", "The gap in r²SCAN is typically 20 to 30% too narrow, by our tests."], "caution": "Some of these results are doubtful; see the notes after them.", "structure": {"cell": {"a": 3.289, "c": 21.682}, "sites": [["Al", "2a", 0, 0, 0], ["Al", "2a", 0, 0, 0.1883], ["Al", "2b", "1/3", "2/3", 0.0846], ["Al", "2b", "1/3", "2/3", 0.3028], ["Al", "2b", "1/3", "2/3", 0.8946], ["C", "2a", 0, 0, 0.0985], ["C", "2a", 0, 0, 0.3455], ["C", "2b", "1/3", "2/3", 0.9817], ["N", "2b", "1/3", "2/3", 0.218]], "relaxed_in": "r²SCAN", "starting_structure": "a measured one from the Crystallography Open Database"}, "values": {"host_band_gap_eV": 1.89, "stable_charges": null, "transition_levels": [{"charges": "+1/-1", "above_valence_band_eV": null, "below_conduction_band_eV": null}]}, "ground_state": {"method": "r²SCAN", "program": "our DFT code", "energy_above_hull_meV_per_atom": 55, "magnetic_order": "none"}, "notes_on_the_results": {"notes": ["VASP then ran DD-RSH-CAM on two of the defect's structures and on the perfect cell, with the atoms held. Those are the states that were stable in r²SCAN or might become so, and the hybrid hasn't tested any other charge. The valence-band top is the perfect cell's highest level, moved by r²SCAN's step from its k-point to the true top, and the gap of 1.9 eV is DD-RSH-CAM's by our DFT code. DD-RSH-CAM's share of exact exchange falls from 100% at short range to 15% at long range, which is the inverse of the crystal's electronic permittivity, and is half way between at 0.4 Å.", "As the Fermi level rises through the gap, the defect's charge seems to go from +1 to −1. (+1/−1) isn't settled: at a charge of 0, not every starting structure settled in the search for a distortion that traps its electron. Whatever that state's energy, the charges +1 and −1 cross 1.35 eV above the valence-band top and 0.54 eV below the conduction-band bottom, so the donor level is at least that deep. The charge of −1 may not be stable at all, since the state at a charge of 0 may lie lower.", "Counting from the valence-band top, the study from r²SCAN's energies, in HSE06's gap of 1.6 eV, has (+1/−1) unsettled at 1.09 eV.", "At a charge of +1, it has 1 C at 1.12 Å. At a charge of −1, it has 3 Al at 1.79 Å.", "Not every starting structure settled in the search for a distortion that traps an electron at a charge of +1, so a lower state at a charge of 0 may have been missed.", "The remaining notes are on the crystal's structure and ground state.", "Another structure of this formula, one from the Materials Project in space group P6_3/mmc, lies 9 meV per atom below the crystal."]}, "run_times": {"this_property": ["Our DFT code, r²SCAN DFPT permittivity and Born charges with their ground state (18 atoms, 128 k-points, further k-points of its own for the field's response): 14 s on 16 vCPUs (AMD EPYC).", "Our DFT code, RPA@r²SCAN dielectric matrix at one q-point with its ground state (18 atoms, 9 k-points, 848 empty bands, 150 eV screening cutoff): 49 s on 16 vCPUs (AMD EPYC).", "Our DFT code, DD-RSH-CAM single point (18 atoms, 128 k-points): 35 s on 16 vCPUs (AMD EPYC).", "Our DFT code, r²SCAN single point (18 atoms, 98 k-points): 10 s on 4 vCPUs (AMD EPYC).", "Our DFT code, HSE06 single point (18 atoms, 128 k-points): 36 s on 16 vCPUs (AMD EPYC).", "Our DFT code, r²SCAN single point with band energies (18 atoms, 162 k-points, bands at 4 k-points): 32 s on 4 vCPUs (Intel Xeon).", "Our DFT code, r²SCAN DFPT Γ-point phonons, permittivity and Born charges with their ground state (18 atoms, 128 k-points, further k-points of its own for the field's response): 39 s on 16 vCPUs (AMD EPYC).", "pydefect, finite-size charge corrections, 13 runs: 2 to 5 s each on 4 vCPUs (AMD EPYC), summing to 41 s.", "Its runs, timed or not, include those on the perfect crystal, and the semilocal search for the defect's structures."]}}